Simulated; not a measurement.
{"formula": "Mn2Au5", "space_group": "C2/m", "property": "optical response and colour of a metal", "method": {"name": "r²SCAN", "program": "dft", "known_error": "In our tests on 21 metals, its reflectance near 633 nm missed the measured one by 4 percentage points in the median, but by 19 to 28 in copper, TiN and AuAl₂, and in an earlier test by 38 in VN."}, "notes": ["The spectrum is that of independent particles, without local fields or spin–orbit coupling. The free electrons' damping isn't calculated, but taken as 0.1 eV. The transitions between bands are smeared by 0.1 eV, and their lifetimes, which would smooth peaks and dips, are left out.", "A reflectance is a flat surface's at normal incidence, and the colour is that of its mirror reflection in daylight. They and ε are means over polarisations. The film is free-standing and has that mean ε, and the sunlight is AM1.5G. The sphere is far smaller than the wavelength, and a value for a range is a mean over photon energy.", "r²SCAN puts the filled d bands of Au too high, so any transitions from them begin too low, in a true metal by some tenths of an eV. These are the figures of the magnetic order that is given, and can change much with that order. The plasma energy and colour can be far off if the moments are false.", "The lowest plasmon is taken as the first energy at which ε₁ rises through zero with an ε₂ under 2, or under 5 if that zero is sharp.", "The remaining notes are on the crystal's structure and ground state.", "r²SCAN can give a metal moments that are too large, or that the real one lacks, and can choose the wrong order."], "structure": {"cell": {"a": 9.293, "b": 3.929, "c": 6.519, "beta": 97.79}, "sites": [["Mn", "4i", 0.4245, 0, 0.2837], ["Au", "2a", 0, 0, 0], ["Au", "4i", 0.1359, 0, 0.4287], ["Au", "4i", 0.2842, 0, 0.8543]], "relaxed_in": "r²SCAN", "starting_structure": "a measured one from the Crystallography Open Database"}, "values": {"unscreened_plasma_energy_of_free_electrons_eV": 4.91, "least_unscreened_plasma_energy_over_polarisations_eV": 4.56, "polarisation_of_plasmon_and_onset": "in the direction in which the crystal conducts best", "lowest_plasmon_eV": null, "interband_onset_eV": null, "reflectance_percent": {"450 nm": 58, "550 nm": 60, "633 nm": 64, "650 nm": 64}, "permittivity_at_633_nm": {"ε1": -8.4, "ε2": 24}, "interband_ε2": {"0.5 eV": 38, "0.75 eV": 39, "1 eV": 52, "1.25 eV": 44, "1.5 eV": 31, "2 eV": 22, "3 eV": 12, "5 eV": 6.7}, "plasmonic_quality_−ε1/ε2_at_633_nm": 0.36, "colour_CIELAB": {"L*": 82, "a*": 1, "b*": 3, "C*": 3}, "sunlight_absorbed_by_an_opaque_piece_percent": 36, "daylight_through_a_10_nm_film_percent": 22, "width_of_hyperbolic_range_eV": 0.0, "absorption_of_a_small_sphere_in_water_um2_per_um3": {"400 to 700 nm": 16, "700 to 1350 nm": 3.8}, "mean_interband_ε2_from_800_to_2500_nm": 42}, "ground_state": {"method": "r²SCAN", "program": "dft", "energy_above_hull_meV_per_atom": 7, "magnetic_order": "antiferromagnetic"}, "notes_on_the_results": {"notes": ["The DFT code found the electrons' ground state again for the spectrum, with its own PAW datasets, at the structure that an earlier build had relaxed. The spectrum's ε₁ includes, at each photon energy, the part from the empty bands above those that are summed, and from the atoms' cores where their datasets allow that.", "The free electrons' plasma energy is 4.91 eV (5.5 at 6° from a, 4.7 along b and 4.6 nearly perpendicular to the ab plane). The plasmon is given for light polarised in the direction in which the crystal conducts best. That polarisation's ε₁ first rises through zero at 0.78 eV, but with an ε₂ of 48 that is too damped to count as a plasmon. That polarisation has no plasmon up to 24 eV.", "Up to 8 eV, the mean ε₂ of the transitions between bands has a local peak of 52 at 1.0 eV. For light polarised in the direction in which the crystal conducts best, the ε₂ of the transitions between bands is already over 1 at 0.3 eV, the lowest energy that is looked at, so no onset is given.", "The absorption of a small sphere of it in water has no strong, clear peak between 0.5 and 5 eV, but rises to 77 μm² per μm³ by 5 eV. The sphere's plasmon needs ε₁ near −3.5 and a small ε₂.", "From 0.58 eV to 1.28 eV, ε₁ is negative for one polarisation and positive for another, and that is the widest of several such stretches. But to count as hyperbolic it has to be larger in size than ε₂ in both, and no such range is 0.05 eV wide. Within that stretch it comes nearest at 0.70 eV, where ε is −23 + 43i at 35° from a and 28 + 52i at 43° from c."]}, "run_times": {"this_property": ["r²SCAN single point with independent-particle optics (7 atoms, 784 k-points, 47 empty bands, k·p interpolation between 392 of the k-points, spin-polarised): 66 s on 16 vCPUs (Intel Xeon)."]}}